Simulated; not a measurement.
{"material": "amorphous SiO₂/largely crystalline HfO₂ with an oxide layer of 50% Ce and 50% W", "family": "dipole layers between amorphous silica and largely crystalline hafnia", "design": {"dopant": "Ce", "codopant": "W", "share": 50}, "added_cations_1e14_per_cm2": {"Ce": 3.63, "W": 3.63}, "method": "Learned potentials made this structure. NEP89 quenched the two films, and PET-MAD relaxed them, and then, with every mass set to 25 u, melted the middle of the stack at 5000 K, held it at 3200 K for 4.5 ps, cooled it to 1400 K in 9 ps and then to 100 K, and relaxed it. r²SCAN at 500 eV (PAW, Γ point, dipole correction) then relaxed it for up to 12 steps, towards 0.12 eV/Å. Atoms tagged 0 stayed where the potentials put them, and those tagged 2 moved as one body. The undoped stacks' and crystalline oxides' values were calculated beforehand in the DFT code, with the same PAW files. A threshold shift is the vacuum step of a blank, which is the same stack with a layer of HfO₂, less this stack's.", "check_against_measurements": "This method missed its check: for six elements, differences between mean shifts were 0.32 V off, where 0.25 was allowed and predicting no change gives 0.44. That supports a large change's direction, and not its size. The other quantities are unchecked. No measured shift was compared for Ce. No measured shift was compared for W.", "limits": "There is no silicon channel, gate metal or fixed charge, and the layer was put at the interface by hand. The potentials have no explicit long-range electrostatics. PET-MAD's energies favour large dipoles more than r²SCAN's do, so it probably exaggerates differences between layers. The slab's free faces can set its gap. The melt's height is fixed by an assumed volume for each oxide, which the added thickness mostly repeats.", "note": "This is one small glass. Its step scatters from glass to glass by 0.6 to 1.2 V, depending on the layer, so only the mean of many is a prediction. A state's shares are as the DFT code divides it among the atoms, and another division would give other shares.", "zero_of_the_shifts": "The blank only adds HfO₂ to HfO₂, which should shift nothing, yet its vacuum step lies 0.26 ± 0.05 V from that of the stack with no layer, for an unknown cause. So the zero of these shifts is unsure by about that much, and those from the blank were mostly more negative than the measured ones.", "threshold_shift_of_all_cells_V": {"mean": -0.465, "standard_error": 0.059, "cells": 124, "mean_from_the_stack_with_no_layer": -0.196}, "r2SCAN": {"vacuum_step_hafnia_less_silica_eV": -0.244, "slab_gap_eV": 0.525, "highest_filled_state_shares": {"Si": 0.0, "O": 0.95, "Hf": 0.05, "W": 0.0, "Ce": 0.0}, "lowest_empty_state_shares": {"Si": 0.0, "O": 0.03, "Hf": 0.0, "W": 0.0, "Ce": 0.96}, "threshold_shift_V": -1.151, "largest_force_left_eV_per_angstrom": 0.06, "dopants": {"Ce": {"effective_coordination_number": 4.71, "oxygen_bond_angstrom": 2.209, "share_of_its_oxygens_on_Si": 0.3, "share_of_its_oxygens_on_Hf": 0.45}, "W": {"effective_coordination_number": 4.44, "oxygen_bond_angstrom": 1.829, "share_of_its_oxygens_on_Si": 0.05, "share_of_its_oxygens_on_Hf": 0.53}}, "Si_O_Si_bridges": 45, "oxygens_on_one_Si": 6, "O_O_bonds": 0}, "structure_from_the_learned_potentials": {"cell_angstrom": [10.5, 10.5, 30.0], "elements": "Si O O Si O O O O O O O O O O Si O O O O Si O Si O Si O O O Si O O Si O Si Si O O O O O Si O O Si Si Si Si Si O O O O O O Si Si O O O Si Si Si Si O O O O O O Si Si O O O O Hf O O Hf Hf O O Hf O O O O O Hf Hf O O Hf Hf O O Hf O O O O O Hf O O O Hf Hf Hf O O Hf O O O Hf O O O O O O O O Hf O Hf Hf Hf Hf O O O O O O O O Hf Hf Hf Hf O O O O O W O O O W O O O O O Ce O O W O Ce O O Ce Ce O O O O W O", "tags": "1001111100110100100000001010110110011001000101000001100100111100111110012212212222211111122211212111212122211212122211221122112121112212122211111111111111111111111111111111", "positions_angstrom": [[5.716, 5.231, 9.81], [6.033, 1.217, 6.248], [3.886, 8.082, 8.564], [3.482, 4.575, 11.469], [1.114, 1.391, 11.842], [0.633, 6.28, 12.012], [10.237, 0.334, 9.793], [7.175, 4.669, 10.163], [4.447, 2.524, 7.975], [1.002, 2.716, 5.212], [9.742, 4.167, 17.113], [7.297, 2.048, 10.798], [8.086, 0.843, 7.934], [1.52, 7.588, 9.724], [3.244, 1.565, 8.505], [6.092, 9.52, 7.78], [2.848, 3.218, 12.224], [9.304, 9.105, 7.983], [6.905, 5.936, 5.977], [1.547, 9.244, 5.815], [5.449, 5.414, 8.227], [9.769, 4.477, 8.444], [0.288, 3.91, 7.344], [2.596, 6.413, 5.938], [6.377, 0.022, 12.288], [10.462, 9.365, 5.536], [7.841, 10.007, 10.138], [6.982, 0.121, 6.951], [6.411, 6.544, 13.06], [4.709, 4.157, 10.513], [2.14, 1.703, 5.826], [9.064, 3.775, 11.811], [5.125, 6.872, 12.176], [4.805, 9.402, 8.752], [7.857, 9.764, 5.882], [9.064, 3.246, 9.215], [3.938, 5.769, 12.496], [8.753, 5.523, 7.754], [1.642, 5.239, 5.34], [2.706, 1.683, 11.577], [5.622, 3.816, 6.076], [9.032, 7.354, 5.919], [8.516, 5.862, 6.19], [7.603, 0.557, 11.373], [4.952, 2.414, 6.424], [10.478, 0.235, 11.432], [9.152, 8.893, 6.348], [4.192, 6.049, 5.919], [2.104, 0.169, 5.274], [2.278, 7.878, 5.233], [9.487, 4.816, 5.329], [2.854, 1.911, 10.002], [0.491, 9.335, 11.981], [5.515, 5.344, 6.591], [2.284, 7.912, 8.316], [5.116, 9.608, 10.301], [2.138, 6.531, 7.493], [2.01, 1.713, 7.462], [8.915, 10.344, 8.955], [1.082, 6.174, 10.456], [7.362, 6.703, 14.372], [8.126, 3.422, 10.541], [3.814, 0.082, 8.342], [1.738, 9.137, 7.419], [10.489, 5.394, 9.571], [8.813, 7.266, 13.925], [5.485, 6.654, 10.595], [3.704, 0.5, 12.087], [4.93, 9.908, 11.867], [0.465, 4.179, 5.754], [3.65, 2.209, 5.477], [4.627, 8.422, 12.526], [7.295, 10.123, 24.722], [2.047, 3.112, 24.739], [7.632, 8.13, 20.755], [2.048, 10.117, 24.727], [4.491, 6.609, 24.788], [3.758, 5.781, 17.903], [5.92, 3.112, 23.248], [9.735, 3.116, 24.785], [7.295, 3.119, 24.716], [0.675, 10.117, 23.256], [9.736, 6.619, 24.779], [2.405, 5.28, 16.383], [8.534, 1.702, 16.286], [0.955, 9.978, 21.126], [3.589, 3.59, 17.961], [4.837, 2.906, 19.463], [7.129, 5.042, 20.565], [2.047, 6.619, 24.738], [4.491, 3.107, 24.783], [0.677, 3.118, 23.264], [10.482, 0.1, 19.506], [9.271, 1.729, 19.926], [10.06, 4.867, 22.97], [7.524, 1.166, 20.69], [2.084, 8.365, 22.776], [6.379, 3.071, 21.072], [0.535, 3.613, 20.97], [6.001, 2.619, 16.397], [7.332, 8.366, 22.771], [2.584, 1.808, 17.436], [10.058, 8.368, 22.964], [10.415, 0.074, 17.426], [2.086, 4.869, 22.783], [8.59, 8.367, 24.353], [3.339, 1.36, 24.361], [10.235, 3.386, 19.172], [8.568, 6.463, 20.496], [7.333, 4.875, 22.767], [5.135, 10.025, 19.238], [4.49, 10.109, 24.786], [8.298, 9.026, 17.058], [9.736, 10.117, 24.779], [8.586, 1.367, 24.35], [7.33, 1.368, 22.764], [1.107, 1.826, 18.884], [6.098, 6.67, 21.176], [10.059, 1.37, 22.966], [4.804, 1.36, 22.964], [3.142, 6.401, 19.688], [0.135, 7.025, 16.714], [4.809, 4.863, 22.973], [3.339, 8.359, 24.361], [3.564, 3.58, 20.742], [2.08, 4.901, 20.655], [8.587, 4.867, 24.353], [2.03, 8.272, 20.544], [5.921, 10.113, 23.253], [1.114, 4.864, 18.606], [5.445, 2.672, 13.559], [7.796, 6.448, 17.592], [2.083, 1.372, 22.776], [4.807, 8.361, 22.97], [8.284, 4.034, 19.17], [7.297, 6.618, 24.732], [3.873, 1.121, 18.837], [0.678, 6.618, 23.261], [5.926, 6.613, 23.258], [3.342, 4.86, 24.366], [1.128, 8.968, 16.837], [6.52, 8.336, 19.084], [5.742, 4.72, 18.922], [1.965, 8.242, 14.866], [7.464, 5.284, 15.161], [5.186, 6.694, 16.944], [10.081, 1.134, 15.751], [0.878, 2.263, 16.335], [1.034, 6.608, 21.198], [5.415, 9.404, 17.261], [5.049, 1.876, 15.033], [6.622, 7.862, 15.291], [6.211, 10.069, 21.096], [2.863, 7.732, 17.253], [2.348, 5.143, 10.484], [6.317, 1.314, 19.16], [4.089, 8.616, 15.771], [0.301, 5.084, 14.816], [3.371, 2.28, 15.486], [6.956, 7.985, 17.24], [10.414, 9.912, 15.069], [0.227, 3.754, 13.044], [5.016, 0.081, 14.795], [2.609, 10.335, 16.689], [7.417, 4.289, 17.052], [0.286, 7.929, 13.61], [10.129, 2.088, 14.109], [0.936, 8.786, 18.889], [8.704, 9.84, 20.284], [9.043, 0.616, 12.127], [0.623, 5.328, 16.619], [3.737, 9.101, 20.16]]}, "structure_after_r2SCAN": {"cell_angstrom": [10.5, 10.5, 30.0], "elements": "Si O O Si O O O O O O O O O O Si O O O O Si O Si O Si O O O Si O O Si O Si Si O O O O O Si O O Si Si Si Si Si O O O O O O Si Si O O O Si Si Si Si O O O O O O Si Si O O O O Hf O O Hf Hf O O Hf O O O O O Hf Hf O O Hf Hf O O Hf O O O O O Hf O O O Hf Hf Hf O O Hf O O O Hf O O O O O O O O Hf O Hf Hf Hf Hf O O O O O O O O Hf Hf Hf Hf O O O O O W O O O W O O O O O Ce O O W O Ce O O Ce Ce O O O O W O", "tags": "1001111100110100100000001010110110011001000101000001100100111100111110012212212222211111122211212111212122211212122211221122112121112212122211111111111111111111111111111111", "positions_angstrom": [[5.719, 5.259, 9.81], [6.033, 1.217, 6.248], [3.886, 8.082, 8.564], [3.493, 4.606, 11.47], [1.106, 1.432, 11.824], [0.604, 6.313, 11.999], [10.227, 0.382, 9.778], [7.173, 4.692, 10.163], [4.447, 2.524, 7.975], [1.002, 2.716, 5.212], [9.824, 4.399, 17.017], [7.304, 2.058, 10.784], [8.086, 0.843, 7.934], [1.513, 7.602, 9.72], [3.244, 1.565, 8.505], [6.092, 9.52, 7.78], [2.85, 3.256, 12.212], [9.304, 9.105, 7.983], [6.905, 5.936, 5.977], [1.547, 9.244, 5.815], [5.449, 5.414, 8.227], [9.769, 4.477, 8.444], [0.288, 3.91, 7.344], [2.596, 6.413, 5.938], [6.374, 0.056, 12.274], [10.462, 9.365, 5.536], [7.852, 10.01, 10.141], [6.982, 0.121, 6.951], [6.403, 6.651, 13.043], [4.702, 4.191, 10.502], [2.14, 1.703, 5.826], [9.056, 3.812, 11.793], [5.114, 6.931, 12.155], [4.805, 9.402, 8.752], [7.857, 9.764, 5.882], [9.058, 3.252, 9.21], [3.942, 5.814, 12.486], [8.753, 5.523, 7.754], [1.642, 5.239, 5.34], [2.69, 1.724, 11.567], [5.622, 3.816, 6.076], [9.032, 7.354, 5.919], [8.516, 5.862, 6.19], [7.613, 0.57, 11.366], [4.952, 2.414, 6.424], [10.48, 0.281, 11.414], [9.152, 8.893, 6.348], [4.192, 6.049, 5.919], [2.104, 0.169, 5.274], [2.278, 7.878, 5.233], [9.487, 4.816, 5.329], [2.845, 1.936, 9.991], [0.51, 9.371, 11.921], [5.515, 5.344, 6.591], [2.284, 7.912, 8.316], [5.12, 9.632, 10.294], [2.138, 6.531, 7.493], [2.01, 1.713, 7.462], [8.916, 10.35, 8.953], [1.073, 6.196, 10.449], [7.393, 6.897, 14.311], [8.117, 3.439, 10.531], [3.814, 0.082, 8.342], [1.738, 9.137, 7.419], [10.493, 5.393, 9.57], [8.836, 7.425, 13.806], [5.487, 6.691, 10.581], [3.695, 0.544, 12.073], [4.923, 9.96, 11.849], [0.465, 4.179, 5.754], [3.65, 2.209, 5.477], [4.6, 8.478, 12.513], [7.42, 10.444, 24.648], [2.172, 3.433, 24.665], [7.754, 8.442, 20.69], [2.172, 10.438, 24.653], [4.616, 6.93, 24.714], [3.846, 6.037, 17.813], [6.044, 3.433, 23.173], [9.86, 3.437, 24.711], [7.42, 3.441, 24.641], [0.799, 10.439, 23.181], [9.861, 6.94, 24.705], [2.496, 5.532, 16.253], [8.602, 1.889, 16.203], [1.083, 10.293, 21.038], [3.675, 3.859, 17.873], [4.923, 3.189, 19.394], [7.232, 5.361, 20.511], [2.172, 6.94, 24.663], [4.616, 3.428, 24.709], [0.802, 3.44, 23.19], [10.582, 0.384, 19.444], [9.372, 2.034, 19.832], [10.185, 5.188, 22.896], [7.619, 1.486, 20.613], [2.208, 8.686, 22.701], [6.486, 3.378, 20.99], [0.649, 3.941, 20.863], [6.104, 2.906, 16.228], [7.456, 8.688, 22.696], [2.683, 2.065, 17.349], [10.183, 8.689, 22.89], [10.498, 0.325, 17.35], [2.211, 5.191, 22.708], [8.714, 8.688, 24.278], [3.464, 1.681, 24.286], [10.341, 3.662, 19.096], [8.673, 6.775, 20.415], [7.458, 5.196, 22.692], [5.267, 10.32, 19.137], [4.615, 10.431, 24.712], [8.419, 9.26, 16.899], [9.861, 10.438, 24.704], [8.711, 1.688, 24.275], [7.455, 1.689, 22.69], [1.205, 2.112, 18.778], [6.211, 6.988, 21.08], [10.184, 1.692, 22.891], [4.928, 1.682, 22.89], [3.259, 6.663, 19.596], [0.228, 7.27, 16.566], [4.934, 5.184, 22.898], [3.464, 8.68, 24.287], [3.674, 3.88, 20.674], [2.201, 5.217, 20.614], [8.712, 5.188, 24.278], [2.146, 8.59, 20.484], [6.046, 10.434, 23.179], [1.202, 5.187, 18.468], [5.462, 2.887, 13.392], [7.874, 6.709, 17.508], [2.208, 1.693, 22.702], [4.932, 8.682, 22.896], [8.398, 4.347, 19.114], [7.421, 6.94, 24.657], [3.981, 1.404, 18.733], [0.802, 6.939, 23.186], [6.05, 6.934, 23.184], [3.467, 5.182, 24.292], [1.224, 9.202, 16.782], [6.674, 8.657, 18.989], [5.848, 4.981, 18.817], [2.06, 8.458, 14.787], [7.535, 5.492, 15.114], [5.272, 6.969, 16.879], [10.155, 1.319, 15.699], [0.948, 2.473, 16.227], [1.157, 6.925, 21.115], [5.524, 9.67, 17.16], [5.114, 2.146, 14.909], [6.695, 8.093, 15.201], [6.317, 10.388, 20.997], [2.929, 7.978, 17.168], [2.336, 5.166, 10.505], [6.433, 1.636, 19.062], [4.178, 8.869, 15.683], [0.386, 5.26, 14.73], [3.447, 2.557, 15.399], [7.056, 8.261, 17.154], [10.514, 10.099, 14.987], [0.228, 3.965, 13.013], [5.088, 0.348, 14.731], [2.691, 10.578, 16.59], [7.497, 4.536, 17.032], [0.344, 8.062, 13.629], [10.17, 2.294, 14.026], [1.036, 9.068, 18.82], [8.816, 10.153, 20.218], [9.049, 0.63, 12.131], [0.73, 5.565, 16.569], [3.856, 9.377, 20.009]]}, "run_times": ["melt and quench of 2 cells with the learned potential PET-MAD, 64 runs (172 atoms): 3,196 to 5,453 s each on 4 vCPUs (AMD EPYC).", "r²SCAN relaxation, 128 runs (172 atoms): 432 to 8,788 s each on 16 vCPUs (AMD EPYC, Intel Xeon).", "HSE06 single point, 4 runs (172 atoms): 599 to 1,943 s each on 16 vCPUs (AMD EPYC, Intel Xeon)."]}